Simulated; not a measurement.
{"formula": "Ca3Pt3Zn", "space_group": "Cmcm", "property": "plasma frequency and Fermi velocity", "method": {"name": "r²SCAN", "program": "The DFT code and BoltzTraP2 26.3.1", "known_error": "In our tests on 28 metals, its plasma frequencies missed the measured ones by 13% in the median and were mostly too high, most of all in the magnets Fe and FeSn, at 1.7 and 2.6 times the measured."}, "notes": ["BoltzTraP2 interpolated the bands from 2320 irreducible k-points. The sums over the Fermi surface are at 300 K, without spin–orbit coupling. The plasma frequency is Drude's, unscreened. All electrons are taken to have one mean free path λ, which isn't calculated. Correlations that make electrons heavier are left out."], "values": {"plasma_frequency_eV": 3.71, "rms_fermi_velocity_1e5_m_per_s": 5.81, "resistivity_times_mean_free_path_1e-16_ohm_m2": 21.7, "lowest_plasma_frequency_eV": 3.34, "highest_plasma_frequency_eV": 4.08, "resistivity_times_mean_free_path_along_best_axis_1e-16_ohm_m2": 19.0, "resistivity_times_mean_free_path_along_worst_axis_1e-16_ohm_m2": 25.6}, "structure": {"cell": {"a": 4.204, "b": 10.375, "c": 13.914}, "sites": [["Ca", "4c", 0, 0.0084, 0.25], ["Ca", "8f", 0, 0.2902, 0.105], ["Pt", "4c", 0, 0.7136, 0.25], ["Pt", "8f", 0, 0.4196, 0.5854], ["Zn", "4a", 0, 0, 0]], "relaxed_in": "r²SCAN", "starting_structure": "a calculated one from the Alexandria database"}, "ground_state": {"method": "r²SCAN", "program": "dft", "energy_above_hull_meV_per_atom": 7, "magnetic_order": "none"}, "notes_on_the_results": {"notes": ["The plasma frequency is 4.08 eV along a, 3.68 along c and 3.34 along b, with a root mean square of 3.71. On their own k-mesh, these sums have 0.34 states per eV and atom at the Fermi level.", "The resistivity times λ is 19.0 × 10⁻¹⁶ Ω m² along a, 21.3 along c and 25.6 along b, with a harmonic mean of 21.7."]}, "run_times": {"this_property": ["r²SCAN single point with band energies, 11 runs (14 atoms, 160 k-points): from 13 s (bands at 60 k-points) to 50 s (bands at 773 k-points) on 16 vCPUs (AMD EPYC), summing to 6.3 min.", "BoltzTraP2, band interpolation and Boltzmann transport, 5 runs (14 atoms, 8 bands): from 3 s (60 irreducible k-points) to 28 s (2,320 irreducible k-points) on 4 vCPUs (Intel Xeon), summing to 46 s.", "Together these used 1.7 vCPU-hours."]}}